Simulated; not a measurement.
{"series": "Adatoms on Rh(111) with a quarter monolayer of N", "what_changes": "the adatom", "about": "These values are gathered from the members' own records, and the series may have further members that aren't given here. A pair of members is compared in the methods that have both. The methods disagree on it if two put it in opposite orders, each by more than any stated margin, and it's otherwise too close to tell if one is within that margin. Signs are counted likewise. A percentage is null where the mean size is within the margin. Agreement between methods doesn't show that they're right.", "quantities": [{"quantity": "barrier for hopping, in the easiest direction, in eV", "methods_and_checks": ["Plane-wave PAW in the DFT code. Sites and paths were searched on a learned potential that was corrected to each member's first method, and were converged in every semilocal one, while any hybrid's values are single points. A barrier for hopping is the highest saddle on the lowest route that was found from the adatom's lowest site to a copy of it, less that site's energy. On flat faces, mostly of metals, r²SCAN+rVV10's barriers have a median error of 26% against 87 measurements, which misses our mark of 20%. No strained, capped, alloyed or partly covered metal was among them."], "members": [{"member": "Co", "note": "Its own record lists a doubt. In PBEsol, r²SCAN+rVV10 and RPBE its slab has a lower, reconstructed top layer, from which any adsorption energy counts.", "PBEsol": 1.079, "r²SCAN+rVV10": 0.909, "RPBE": 0.878}, {"member": "Cu", "note": "Its own record lists a doubt.", "PBEsol": 0.269, "r²SCAN+rVV10": 0.254, "RPBE": 0.142}, {"member": "Mo", "note": "Its own record lists a doubt. In PBEsol, r²SCAN+rVV10 and RPBE its slab has a lower, reconstructed top layer, from which any adsorption energy counts."}, {"member": "Ru", "note": "Its own record lists a doubt. In PBEsol, r²SCAN+rVV10 and RPBE its slab has a lower, reconstructed top layer, from which any adsorption energy counts.", "PBEsol": 1.028}, {"member": "Rh", "note": "Its own record lists a doubt. In PBEsol, r²SCAN+rVV10 and RPBE its slab has a lower, reconstructed top layer, from which any adsorption energy counts.", "PBEsol": 0.805, "r²SCAN+rVV10": 0.776, "RPBE": 0.727}, {"member": "W", "note": "Its own record lists a doubt. In PBEsol, r²SCAN+rVV10 and RPBE its slab has a lower, reconstructed top layer, from which any adsorption energy counts."}]}, {"quantity": "adsorption energy, in eV", "methods_and_checks": ["Plane-wave PAW in the DFT code. Sites and paths were searched on a learned potential that was corrected to each member's first method, and were converged in every semilocal one, while any hybrid's values are single points. An adsorption energy is from the clean slab and the free atom, and is negative where the atom binds. Against 26 measured adsorption energies of metal atoms, nearly all on metals, r²SCAN+rVV10's median error is 26% (0.53 eV; always guessing the measured median gives 15%), and it binds too strongly in 21. That misses our mark of 10%."], "members": [{"member": "Co", "note": "Its own record lists a doubt. In PBEsol, r²SCAN+rVV10 and RPBE its slab has a lower, reconstructed top layer, from which any adsorption energy counts.", "PBEsol": -5.118, "r²SCAN+rVV10": -4.2, "RPBE": -3.678}, {"member": "Cu", "note": "Its own record lists a doubt.", "PBEsol": -3.257, "r²SCAN+rVV10": -3.296, "RPBE": -2.329}, {"member": "Mo", "note": "Its own record lists a doubt. In PBEsol, r²SCAN+rVV10 and RPBE its slab has a lower, reconstructed top layer, from which any adsorption energy counts.", "PBEsol": -6.241, "r²SCAN+rVV10": -5.181, "RPBE": -4.904}, {"member": "Ru", "note": "Its own record lists a doubt. In PBEsol, r²SCAN+rVV10 and RPBE its slab has a lower, reconstructed top layer, from which any adsorption energy counts.", "PBEsol": -6.209, "r²SCAN+rVV10": -5.129, "RPBE": -4.61}, {"member": "Rh", "note": "Its own record lists a doubt. In PBEsol, r²SCAN+rVV10 and RPBE its slab has a lower, reconstructed top layer, from which any adsorption energy counts.", "PBEsol": -5.379, "r²SCAN+rVV10": -4.686, "RPBE": -4.081}, {"member": "W", "note": "Its own record lists a doubt. In PBEsol, r²SCAN+rVV10 and RPBE its slab has a lower, reconstructed top layer, from which any adsorption energy counts.", "PBEsol": -8.227, "r²SCAN+rVV10": -7.632, "RPBE": -6.83}], "agreement": {"margin": 0.02, "all methods": {"on_each_member's_sign": {"agree": 6, "disagree": 0}, "on_each_pair's_order": {"agree": 15, "disagree": 0}}, "r²SCAN+rVV10 against PBEsol": {"on_each_member's_sign": {"agree": 6, "disagree": 0}, "on_each_pair's_order": {"agree": 15, "disagree": 0}, "mean_difference": 0.718, "mean_absolute_difference_as_percent_of_the_mean_size": 12.7, "mean_absolute_difference_in_changes_between_members_as_percent_of_their_mean_size": 24.8}, "RPBE against PBEsol": {"on_each_member's_sign": {"agree": 6, "disagree": 0}, "on_each_pair's_order": {"agree": 15, "disagree": 0}, "mean_difference": 1.33, "mean_absolute_difference_as_percent_of_the_mean_size": 23.2, "mean_absolute_difference_in_changes_between_members_as_percent_of_their_mean_size": 13.2}}}]}